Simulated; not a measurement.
{"formula": "Ca2VO4Cl", "space_group": "Pbcm", "property": "point defect", "of": {"defect": "N on O's site", "site": ["O", "8e", 0.464, 0.231, 0.624]}, "method": {"name": "DD-RSH-CAM supercell at one k-point, with the atoms held where r²SCAN left them after a search in PBEsol, and corrected for its size", "program": "VASP 6.6.1, with our DFT code for the band gap and the permittivities, and pydefect 0.10.1 for the correction", "known_error": "Four deep acceptors' levels were 0.4 to 1.2 eV deeper than measured."}, "notes": ["The remaining notes are on the crystal's structure and ground state.", "In our tests on thirteen oxides of pentavalent V, the gap in r²SCAN was from 13% narrower than the measured one to 30% wider, and more often wider."], "caution": "Some of these results are doubtful; see the notes after them.", "structure": {"cell": {"a": 6.291, "b": 7.13, "c": 11.036}, "sites": [["Ca", "4c", 0.1207, 0.25, 0], ["Ca", "4d", 0.3603, 0.528, 0.25], ["V", "4c", 0.6258, 0.25, 0], ["O", "8e", 0.2107, 0.5651, 0.0286], ["O", "8e", 0.464, 0.231, 0.624], ["Cl", "4d", 0.0146, 0.808, 0.25]], "relaxed_in": "r²SCAN", "starting_structure": "a measured one from the Crystallography Open Database"}, "values": {"host_band_gap_eV": 6.8, "stable_charges": [3, 2, 1, 0, -1], "further_charges_may_be_stable": true, "transition_levels": [{"charges": "+3/+2", "above_valence_band_eV": 1.31, "below_conduction_band_eV": 5.49}, {"charges": "+2/+1", "above_valence_band_eV": 1.93, "below_conduction_band_eV": 4.87}, {"charges": "+1/0", "above_valence_band_eV": 2.73, "below_conduction_band_eV": 4.07}, {"charges": "0/-1", "above_valence_band_eV": 2.91, "below_conduction_band_eV": 3.89}]}, "ground_state": {"method": "r²SCAN", "program": "our DFT code", "energy_above_hull_meV_per_atom": 0, "magnetic_order": "none"}, "notes_on_the_results": {"notes": ["Charges from +3 to −1 were calculated, in a supercell of 64 atoms whose images lie 9.5 Å apart. There, at one mean-value k-point, away from Γ, VASP relaxed 19 defect structures with PBEsol, and then, with r²SCAN, the best at each charge that the defect held. A relaxation stops, often at its first step in the second functional, once it is predicted to gain under 4 meV more in the first or 8 meV in the second, and that gain is counted. One that runs out of steps may have up to 50 meV left. The size correction (after Kumagai and Oba) uses a static permittivity of 8.7 to 11.1 by axis. Of two sites it is on the one that is lowest at a charge of −1, by 0.01 eV in PBEsol. Its other charges were started only there, and on another site its levels may differ.", "VASP then ran DD-RSH-CAM on five of the defect's structures and on the perfect cell, with the atoms held. Those are the states that were stable in r²SCAN or might become so, and the hybrid hasn't tested any other charge. The valence-band top is the perfect cell's highest level, moved by r²SCAN's step from its k-point to the true top, and the gap of 6.8 eV is DD-RSH-CAM's by our DFT code. DD-RSH-CAM's share of exact exchange falls from 100% at short range to 30% at long range, which is the inverse of the crystal's electronic permittivity, and is half way between at 0.3 Å. Where a band edge is made of d levels whose shell isn't full, DD-RSH-CAM's gap can be far too wide: by 1 to 3 eV in the monoxides from MnO to NiO (Liu et al., 2020, J. Phys.: Condens. Matter 32, 015502). In our tests it is 0.7 eV too wide in TiO₂, whose shell is empty, and in LiCoO₂, whose cobalt has no moment, it is 6.5 eV where HSE06 gives 4.2.", "As the Fermi level rises through the gap, the defect's charge goes from +3 to +2, then +1, then 0, then −1. (+3/+2) lies 1.31 eV above the valence-band top and 5.49 eV below the conduction-band bottom. (+2/+1) lies 1.93 eV above the valence-band top and 4.87 eV below the conduction-band bottom. (+1/0) lies 2.73 eV above the valence-band top and 4.07 eV below the conduction-band bottom. (0/−1) lies 2.91 eV above the valence-band top and 3.89 eV below the conduction-band bottom.", "Counting from the valence-band top, the study from r²SCAN's energies, in HSE06's gap of 4.9 eV, has (+3/+2) at 0.39 eV; (+2/+1) at 0.78 eV; (+1/0) at 1.75 eV; (0/−1) at 1.88 eV. That puts (+3/+2) 4.54 eV, (+2/+1) 4.15 eV, (+1/0) 3.18 eV and (0/−1) 3.05 eV below HSE06's conduction-band bottom.", "At a charge of −1, it has 1 V at 1.68 Å, where O had 1 V at 1.71 Å. At a charge of 0, with one unpaired electron and 61% of the atoms' spin on one N, it has 1 V at 1.77 Å, where O had 1 V at 1.71 Å. At a charge of +1, it has 1 O at 1.45 Å and 1 V at 1.81 Å, where O had 1 V at 1.71 Å, and lies 0.9 Å off the site. At a charge of +2, with one unpaired electron and 59% of the atoms' spin on one N, it has 1 O at 1.36 Å, where O had 1 V at 1.71 Å (of which 1 V is now 1.92 Å away), and lies 1.0 Å off the site. At a charge of +3, it has 1 O at 1.43 Å and 1 Cl at 1.80 Å, where O had 1 V at 1.71 Å (of which 1 V is now 1.97 Å away), and lies 0.9 Å off the site, and one Cl atom has moved 1.9 Å towards the defect's site.", "At a charge of −1, DD-RSH-CAM leaves a force of 1.9 eV/Å, net of any in the perfect cell, on an atom, so that state might gain up to some tenths of an eV by relaxing.", "No charge more positive than +3 was calculated, though it may reach one, so a level may be missing. Only the nearest neighbours are listed, so longer bonds may be left out.", "The charge 0 is stable by only 0.09 eV, which is within this method's error, so it may not be stable at all. In the study in r²SCAN, the last hole at a charge of +3 and +2 is bound hardly more deeply, if at all, than one that traps itself in the perfect crystal, which gains 0.81 eV with its self-interaction avoided. So it may belong or pass to the host, and those charges may not be stable."]}, "run_times": {"this_property": ["Our DFT code, r²SCAN DFPT permittivity and Born charges with their ground state (32 atoms, 24 k-points, further k-points of its own for the field's response): 23 s on 16 vCPUs (AMD EPYC).", "Our DFT code, RPA@r²SCAN dielectric matrix at one q-point with its ground state (32 atoms, 2 k-points, 2,065 empty bands, 150 eV screening cutoff): 2.4 min on 16 vCPUs (Intel Xeon).", "Our DFT code, DD-RSH-CAM single point (32 atoms, 12 k-points): 3.8 min on 16 vCPUs (Intel Xeon).", "Our DFT code, DD-RSH-CAM's screened stand-in single point with band energies (32 atoms, 12 k-points, bands at 1 k-point): 2.0 min on 16 vCPUs (AMD EPYC).", "Our DFT code, r²SCAN single point (32 atoms, 24 k-points): 44 s on 4 vCPUs (Intel Xeon).", "Our DFT code, HSE06 single point with band energies (32 atoms, 12 k-points, bands at 1 k-point): 3.4 min on 16 vCPUs (Intel Xeon).", "Our DFT code, r²SCAN single point with band energies (32 atoms, 54 k-points, bands at 4 k-points): 11 s on 16 vCPUs (Intel Xeon).", "Our DFT code, r²SCAN DFPT Γ-point phonons, permittivity and Born charges with their ground state (32 atoms, 24 k-points, further k-points of its own for the field's response): 2.1 min on 16 vCPUs (Intel Xeon).", "pydefect, finite-size charge corrections, 24 runs: 2 to 4 s each on 4 vCPUs (AMD EPYC), summing to 58 s.", "Its runs, timed or not, include those on the perfect crystal, and the semilocal search for the defect's structures."]}}